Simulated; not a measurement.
{"title": "Oxidant's insertion, on α-cristobalite SiO₂(101) with 4.9 single silanols per nm²: first Ta(NMe₂)₅ binds at O–H and loses NMe₂ as HNMe₂; and in this step O₃ enters a C–H bond of the grafted group's NMe₂", "sort": "oxidant's insertion", "process": "Steps of this sort occur in a co-reactant's half-cycle of atomic layer deposition. These molecules and this surface are one of many combinations that were calculated for comparison, and need not be a working process.", "equation": "O–Ta(NMe₂)₄* + O₃ → O–Ta(NMe₂)₃(NMeCH₂–OOOH)*", "notation": "A star marks what is bound to the surface. The atoms before a grafted atom count the surface's hydrogens that its ligands have taken, and it may be bonded to more. NMe₂ is dimethylamido.", "surface": "α-cristobalite SiO₂(101) with 4.9 single silanols per nm², carrying the product of O–H* + Ta(NMe₂)₅ → O–Ta(NMe₂)₄* + HNMe₂. Its Ta atom is bonded to one O of the face's own", "molecules": ["Ta(NMe₂)₅, pentakis(dimethylamido)tantalum (PDMAT)", "O₃, ozone"], "method": {"slab": "The slab was cut from the bulk crystal, with two sheets of tetrahedra. Its lowest layers are held at the bulk's places, and their cut bonds are capped with H. Its top was annealed with the learned potential PET-MAD-S 1.6, and r²SCAN+rVV10 then chose among several forms. The cell has r²SCAN+rVV10's own lattice constants. For this record DFT relaxed all but the 40 held atoms of the slab's 148 (TaSi₃₂C₈H₃₉N₄O₆₄), in a periodic cell of 12.86 by 12.86 Å at 99° (1.63 nm²) that is 27.5 Å high.", "dft": "Plane-wave PAW DFT in our DFT code, with a cutoff of 540 eV (around which the plane waves fade out), the Γ point alone, Gaussian smearing of 0.01 eV and a dipole correction. Each gas is one molecule in a box, at the same cutoff. Structures were converged on r²SCAN+rVV10's own forces, to 0.03 eV/Å unless a doubt says otherwise, by our optimiser, in which a learned potential only chooses the next point. Each energy is then a single point with a search for lower electronic states, magnetic ones included. The values in HSE06-D3(BJ), rev-vdW-DF2, RPBE and ωB97M-V are such single points on r²SCAN+rVV10's structures, and not those methods' own minima or saddles. RPBE has no dispersion term, so can put a state that dispersion binds, as it does a large adsorbed molecule, far too high.", "search": "Paths were searched with the potential PET-MAD (PET-MAD-S 1.6, learned from r²SCAN without spin), with D3(BJ) added. From 6 choices of reacting atoms it relaxed 327 poses with the bonds half made, tried to climb from 48 of them to saddles, and drove the bonds from 20 other starts, and found 23 paths, repeats included. A second learned potential made 177 further searches for saddles and relaxed 200 poses of the adsorbed gas. 6 of the lowest paths were then tried in DFT. The record gives one that runs downhill from the gas if there is one, and otherwise the lowest, preferring those without side reactions. Each saddle has a negative curvature in DFT, and was followed down on both sides. A lower path, or another reaction altogether, may exist. Any barrier between the gas and the path's start wasn't searched for in DFT.", "zero_point_terms": "They are harmonic, from the vibrations of 8 atoms at and around the reacting bonds, with all the others held. Each is for r²SCAN+rVV10's own states, and needn't suit a method whose value is between others."}, "known_errors": ["This sort of step hasn't been checked against measurements. Where 17 of our saddles' energies from the gas were set against experiments, mostly for small molecules on silicon and metals, r²SCAN+rVV10 was off by 0.38 eV on average (70% of their mean size), and too low in 16. On the same structures the error was 0.30 eV (55%) in rev-vdW-DF2, 0.28 eV (51%) in RPBE.", "In 97 random steps of this kind, searched with one potential, a second search with twice the tries found a path more than 0.1 eV lower, or one with no barrier, in 16, where barriers averaged 0.9 eV. Three slower ones hadn't ended, and neither search can find a mechanism that wasn't among its routes.", "On our structures, mostly of non-metals, VASP's single points repeated 133 of r²SCAN+rVV10's barriers to 0.008 eV on average (1% of their mean size), and 159 reaction energies to 0.012 eV (1%). A finer k-mesh moved such values by under 0.01 eV on average (under 1%), and by 0.17 eV at most.", "Energies are electronic ones, extrapolated to no smearing, with no zero-point, thermal or entropy terms and no spin–orbit coupling. They hold for this slab and coverage, and the slab's size wasn't varied for this case."], "doubts": ["Ozone is partly a diradical, which one determinant describes poorly, so its barriers are less sure than the others'.", "Some of these results are doubtful; see the notes after them."], "reacting_bonds": {"site_and_mechanism": "at a CH₃ bonded to one N", "bonds_to_form": ["C122–O149", "H125–O151"], "bonds_to_break": ["C122–H125"]}, "outcome": "Two saddles were found on the path.", "values": [{"quantity": "barrier", "definition": "The energy of saddle 1 less that of the adsorbed complex. It's the path's largest rise from a minimum to a later saddle. The path itself starts 0.46 eV above the latter, and no barrier between those two was calculated. In rev-vdW-DF2, another of the path's saddles or minima gives a larger value, which is the one given.", "eV": {"r²SCAN+rVV10": 0.62, "HSE06-D3(BJ)": 0.74, "rev-vdW-DF2": 0.42, "RPBE": 0.59, "ωB97M-V": 0.69}, "agreement": "The slab's 4 methods with dispersion span 0.32 eV, or 52% of r²SCAN+rVV10's value.", "zero_point_term_to_add_eV": {"r²SCAN+rVV10": -0.02}}, {"quantity": "saddle's energy from the gas", "definition": "The energy of saddle 1 less that of the reactants apart. It's negative where the saddle lies below the gas's level.", "eV": {"r²SCAN+rVV10": -1.18, "HSE06-D3(BJ)": -0.6, "rev-vdW-DF2": -1.01, "RPBE": -0.2, "ωB97M-V": -0.7}, "agreement": "The slab's 4 methods with dispersion agree on the sign, and span 0.58 eV, or 49% of r²SCAN+rVV10's value. RPBE, without dispersion, has the same sign as r²SCAN+rVV10.", "zero_point_term_to_add_eV": {"r²SCAN+rVV10": 0.01}}, {"quantity": "reverse barrier", "definition": "The energy of saddle 1 less that of intermediate 1. It's the largest such rise on the way back from the path's end.", "eV": {"r²SCAN+rVV10": 1.44, "HSE06-D3(BJ)": 1.8, "rev-vdW-DF2": 1.25, "RPBE": 1.26, "ωB97M-V": 2.21}, "agreement": "The slab's 4 methods with dispersion span 0.96 eV, or 67% of r²SCAN+rVV10's value.", "zero_point_term_to_add_eV": {"r²SCAN+rVV10": -0.09}}, {"quantity": "adsorption energy, with the surface already a radical", "definition": "The energy of the adsorbed complex less that of the reactants apart. In that state the surface already has unpaired spins, so the gas isn't merely adsorbed. Only places near the reacting sites were searched.", "eV": {"r²SCAN+rVV10": -1.79, "HSE06-D3(BJ)": -1.34, "rev-vdW-DF2": -1.36, "RPBE": -0.79, "ωB97M-V": -1.4}, "agreement": "The slab's 4 methods with dispersion agree on the sign, and span 0.45 eV, or 25% of r²SCAN+rVV10's value. RPBE, without dispersion, has the same sign as r²SCAN+rVV10.", "zero_point_term_to_add_eV": {"r²SCAN+rVV10": 0.03}}, {"quantity": "reaction energy", "definition": "The energy of the path's end less that of the reactants apart. It's negative where the step releases energy. The product is the minimum in which this path ends, and may not be the lowest.", "eV": {"r²SCAN+rVV10": -2.44, "HSE06-D3(BJ)": -2.29, "rev-vdW-DF2": -2.12, "RPBE": -1.32, "ωB97M-V": -2.59}, "agreement": "The slab's 4 methods with dispersion agree on the sign, and span 0.47 eV, or 19% of r²SCAN+rVV10's value. RPBE, without dispersion, has the same sign as r²SCAN+rVV10.", "zero_point_term_to_add_eV": {"r²SCAN+rVV10": 0.12}}], "rate_constants": {"about": "log₁₀ of rates in s⁻¹ over one saddle at one site, by harmonic transition-state theory. Each takes its method's energies, and r²SCAN+rVV10's quantum vibrations of the atoms that the zero-point terms cover, with those under 50 cm⁻¹ raised to that. The spread is that of the methods with dispersion. It isn't the whole error, since tunnelling, other paths, anharmonic motion and the other atoms' entropy are left out. None is given where a barrier is too low for the theory, or from a molecule that the method binds by under 3kT. They haven't been checked against measurements, and aren't rates of growth or etching.", "tables": [{"of": "From the adsorbed complex over saddle 1. The molecule can desorb instead, so this doesn't rank gases by how readily they react. In rev-vdW-DF2 another saddle or minimum gives a larger rise, so there the step is probably slower.", "rates": [{"celsius": 100, "log10_per_second": {"r²SCAN+rVV10": 3.9, "HSE06-D3(BJ)": 2.2, "rev-vdW-DF2": 7.5, "RPBE": 4.2, "ωB97M-V": 2.9}, "spread_in_decades": 5.3}, {"celsius": 200, "log10_per_second": {"r²SCAN+rVV10": 5.6, "HSE06-D3(BJ)": 4.2, "rev-vdW-DF2": 8.4, "RPBE": 5.8, "ωB97M-V": 4.8}, "spread_in_decades": 4.2}, {"celsius": 300, "log10_per_second": {"r²SCAN+rVV10": 6.7, "HSE06-D3(BJ)": 5.5, "rev-vdW-DF2": 9.0, "RPBE": 6.9, "ωB97M-V": 6.0}, "spread_in_decades": 3.5}, {"celsius": 400, "log10_per_second": {"r²SCAN+rVV10": 7.4, "HSE06-D3(BJ)": 6.5, "rev-vdW-DF2": 9.4, "RPBE": 7.6, "ωB97M-V": 6.8}, "spread_in_decades": 2.9}]}, {"of": "Backwards from intermediate 1 over saddle 1.", "rates": [{"celsius": 100, "log10_per_second": {"r²SCAN+rVV10": -5.8, "HSE06-D3(BJ)": -10.8, "rev-vdW-DF2": -3.4, "RPBE": -3.5, "ωB97M-V": -16.2}, "spread_in_decades": 12.8}, {"celsius": 200, "log10_per_second": {"r²SCAN+rVV10": -2.0, "HSE06-D3(BJ)": -5.9, "rev-vdW-DF2": 0.0, "RPBE": -0.1, "ωB97M-V": -10.2}, "spread_in_decades": 10.2}, {"celsius": 300, "log10_per_second": {"r²SCAN+rVV10": 0.5, "HSE06-D3(BJ)": -2.7, "rev-vdW-DF2": 2.1, "RPBE": 2.1, "ωB97M-V": -6.3}, "spread_in_decades": 8.4}, {"celsius": 400, "log10_per_second": {"r²SCAN+rVV10": 2.3, "HSE06-D3(BJ)": -0.5, "rev-vdW-DF2": 3.6, "RPBE": 3.6, "ωB97M-V": -3.5}, "spread_in_decades": 7.1}]}]}, "notes": ["Where two minima follow each other on the path, the saddle between them wasn't located. They can differ in conformation or in bonding.", "A separate search over sites and conformers found no product of this equation alone that lies more than 0.05 eV below this path's.", "In rev-vdW-DF2 the atoms' moments differ much from r²SCAN+rVV10's in saddle 1.", "In RPBE the atoms' moments differ much from r²SCAN+rVV10's in saddle 1."], "states": {"about": "All of these are r²SCAN+rVV10's, unless a key names another method. An atom's number is its place in the cell, and a bonded neighbour is any atom within about 1.3 times the sum of the covalent radii, which at a saddle can be a mere contact. Energies count from the surface before the step, with any arriving gas far away. An imaginary wavenumber is from DFT's curvature along a direction that the optimiser's model gave, so its size is a lower limit. Stiff vibrations are the harmonic ones above 1300 cm⁻¹, of the atoms around the reacting bonds alone. Atoms' moments are Hirshfeld's. A slab's gap and edges are those of the whole thin slab at its k-points, surface states and underside included, so they aren't the material's own. Where a molecule has no bound empty level, its LUMO is a state of its box. The dipole is the whole cell's, and is positive where its positive end is on top.", "in_order": [{"state": "the surface before the step", "is": "a minimum", "lengths_Å": {"C122–H125": 1.09}, "stiff_vibrations_per_cm": [1436, 1487, 1496, 2958, 2998, 3135], "bonded_neighbours_Å": {"C122": "H125 1.09, H126 1.10, H127 1.10, N123 1.46", "H125": "C122 1.09"}, "bader_charges_e": {"C122": 0.39, "H125": 0.01}, "gap_eV": {"r²SCAN+rVV10": 3.82, "HSE06-D3(BJ)": 4.75}, "band_edges_from_the_vacuum_eV": {"r²SCAN+rVV10": {"highest_filled": -5.05, "lowest_empty": -1.23}, "HSE06-D3(BJ)": {"highest_filled": -5.66, "lowest_empty": -0.91}}, "dipole_e_Å": 0.6}, {"state": "the arriving gas", "is": "a molecule of O₃", "bonded_neighbours_Å": {"O149": "O150 1.27", "O151": "O150 1.27"}, "bader_charges_e": {"O149": -0.1, "O151": -0.1}, "moments_muB": {"molecule": 0.0, "O149": 0.34, "O151": -0.34}, "homo_lumo_gap_eV": {"r²SCAN+rVV10": 2.37, "HSE06-D3(BJ)": 4.42}}, {"state": "the adsorbed complex", "is": "a minimum off the path, the lowest that was found with the gas whole, which may lie at another site", "energy_eV": -1.79, "lengths_Å": {"O151–Ta112": 2.07, "O151–H101": 1.64}, "stiff_vibrations_per_cm": [1331, 1401, 1466, 1475, 2959, 3022, 3144], "bonded_neighbours_Å": {"H101": "O97 0.99", "Ta112": "O105 1.97, O151 2.07, N132 2.02, N141 2.03, N114 2.04, N123 2.28", "O151": "O150 1.57, Ta112 2.07"}, "bader_charges_e": {"H101": 0.66, "Ta112": 2.8, "O151": -0.7, "sum over the atoms from the gas": -0.73}, "moments_muB": {"cell": 0.0, "N123": -0.66, "O149": 0.57, "O150": 0.41}, "gap_eV": {"r²SCAN+rVV10": 1.55, "HSE06-D3(BJ)": 2.41}, "dipole_e_Å": 0.86, "other_bonds_since_the_reactants": "Ta112–O151 formed"}, {"state": "the path's start", "is": "a minimum", "energy_eV": -1.33, "lengths_Å": {"C122–O149": 3.79, "H125–O151": 4.26, "C122–H125": 1.09}, "other_bonds_since_the_reactants": "Ta112–O149 formed"}, {"state": "saddle 1", "is": "a saddle", "energy_eV": -1.18, "lengths_Å": {"C122–O149": 3.4, "H125–O151": 1.7, "C122–H125": 1.15}, "angles_deg": {"H125–C122–O149": 63, "C122–H125–O151": 139}, "imaginary_wavenumber_per_cm": 255, "stiff_vibrations_per_cm": [1380, 1394, 1483, 2301, 3054, 3154], "bonded_neighbours_Å": {"C122": "H126 1.09, H127 1.09, H125 1.15, N123 1.39", "H125": "C122 1.15", "O149": "O150 1.51, Ta112 2.04", "O151": "O150 1.26"}, "bader_charges_e": {"C122": 0.38, "H125": 0.15, "O149": -0.63, "O151": -0.18, "sum over the atoms from the gas": -0.74}, "moments_muB": {"cell": 0.0, "N123": 0.41, "O151": -0.34, "O150": -0.23}, "gap_eV": {"r²SCAN+rVV10": 1.38, "HSE06-D3(BJ)": 2.43}, "dipole_e_Å": 0.68, "other_bonds_since_the_reactants": "Ta112–O149 formed"}, {"state": "intermediate 1", "is": "a minimum", "energy_eV": -2.61, "lengths_Å": {"C122–O149": 3.22, "H125–O151": 0.98, "C122–H125": 3.72}, "stiff_vibrations_per_cm": [1469, 1483, 1699, 3077, 3227, 3581], "bonded_neighbours_Å": {"C122": "H126 1.08, H127 1.09, N123 1.27", "H125": "O151 0.98", "O149": "O150 1.43, Ta112 2.00", "O151": "H125 0.98, O150 1.42"}, "bader_charges_e": {"C122": 0.78, "H125": 0.59, "O149": -0.62, "O151": -0.56, "sum over the atoms from the gas": -1.25}, "gap_eV": {"r²SCAN+rVV10": 3.04, "HSE06-D3(BJ)": 4.13}, "dipole_e_Å": 0.55, "other_bonds_since_the_reactants": "Ta112–O149 formed"}, {"state": "intermediate 2", "is": "a minimum", "energy_eV": -2.56, "lengths_Å": {"C122–O149": 2.81, "H125–O151": 0.97, "C122–H125": 4.54}, "other_bonds_since_the_reactants": "Ta112–O149 formed"}, {"state": "saddle 2", "is": "a saddle", "energy_eV": -2.12, "lengths_Å": {"C122–O149": 1.91, "H125–O151": 0.97, "C122–H125": 3.53}, "angles_deg": {"H125–C122–O149": 49, "C122–H125–O151": 86}, "imaginary_wavenumber_per_cm": 149, "stiff_vibrations_per_cm": [1378, 1381, 1550, 3099, 3224, 3677], "bonded_neighbours_Å": {"C122": "H126 1.08, H127 1.09, N123 1.32", "H125": "O151 0.97", "O149": "O150 1.43, Ta112 2.21", "O151": "H125 0.97, O150 1.44"}, "bader_charges_e": {"C122": 0.74, "H125": 0.57, "O149": -0.57, "O151": -0.57, "sum over the atoms from the gas": -1.21}, "gap_eV": {"r²SCAN+rVV10": 3.5, "HSE06-D3(BJ)": 4.46}, "dipole_e_Å": 0.52, "other_bonds_since_the_reactants": "Ta112–O149 formed"}, {"state": "the path's end", "is": "a minimum", "energy_eV": -2.44, "lengths_Å": {"C122–O149": 1.47, "H125–O151": 0.97, "C122–H125": 3.06}, "stiff_vibrations_per_cm": [1366, 1414, 1522, 3039, 3109, 3661], "bonded_neighbours_Å": {"C122": "H126 1.09, H127 1.09, N123 1.43, O149 1.47", "H125": "O151 0.97", "O149": "C122 1.47, O150 1.47, Ta112 2.45", "O151": "H125 0.97, O150 1.41"}, "bader_charges_e": {"C122": 0.78, "H125": 0.58, "O149": -0.61, "O151": -0.54, "sum over the atoms from the gas": -1.21}, "gap_eV": {"r²SCAN+rVV10": 3.48, "HSE06-D3(BJ)": 4.48}, "dipole_e_Å": 0.56, "other_bonds_since_the_reactants": "Ta112–O149 formed"}]}, "structures": {"about": "Positions in Å of the reacting groups and the atoms that hold them, with the vacuum along +z. The slab is periodic in its plane, so two bonded atoms may be printed a cell apart. The minima and saddles are r²SCAN+rVV10's.", "the path's start": "Ta112 4.39 12.38 16.27; C122 6.52 9.90 15.93; N123 6.08 10.99 16.75; H125 7.61 9.89 15.84; H126 6.07 9.96 14.94; H127 6.22 8.94 16.39; O149 5.97 13.63 16.29; O150 7.32 13.15 15.69; O151 8.01 14.09 15.31", "saddle 1": "Ta112 4.35 12.32 16.31; C122 6.71 10.15 15.63; N123 5.97 10.71 16.68; H125 7.51 10.92 15.36; H126 6.13 10.06 14.72; H127 7.25 9.24 15.90; O149 6.07 13.40 16.45; O150 7.26 12.55 16.84; O151 8.09 12.43 15.90", "saddle 2": "Ta112 4.46 11.59 16.25; C122 7.03 10.40 15.56; N123 5.90 9.82 15.92; H125 8.22 13.71 15.29; H126 7.06 10.95 14.63; H127 7.98 10.07 15.97; O149 6.62 11.97 16.56; O150 7.24 13.23 16.83; O151 7.34 13.98 15.61", "the path's end": "Ta112 4.39 11.31 16.19; C122 7.10 10.61 15.58; N123 5.92 9.83 15.78; H125 8.40 13.29 14.86; H126 7.18 11.00 14.57; H127 8.02 10.13 15.91; O149 6.78 11.72 16.48; O150 7.83 12.76 16.58; O151 7.73 13.64 15.47"}, "notes_on_the_results": {"doubts": ["The path's start lies 0.46 eV above the adsorbed complex. No path up to it was converged, so a higher saddle may lie there. Or a much easier way may start from that complex.", "In the adsorbed complex the surface's own atoms have moments of 1.0 μB in all, where they had almost none. So an electron has already passed, or a bond has opened, and any value that counts from that state isn't from the unreacted gas.", "The total spin changes between the reactants apart and the path's start. The crossing between the spin states wasn't calculated, and may lie higher or slow the step.", "The total spin changes between the path's start and saddle 1. The crossing between the spin states wasn't calculated, and may lie higher or slow the step.", "The program warned of the electronic state or energy of the path's start (changed order)."]}, "run_times": ["search for the lowest product with the learned potential PET-MAD and D3(BJ), 2 runs (151 to 158 atoms): 850 to 1,666 s each on 16 vCPUs (AMD EPYC, Intel Xeon).", "first guesses at the step's saddles with the learned potential PET-MAD and D3(BJ), 2 runs (151 to 158 atoms): 582 to 1,004 s each on 16 vCPUs (AMD EPYC, Intel Xeon).", "relaxations with a learned potential, and not DFT, 3 runs (148 to 151 atoms): 33 to 64 s each on one shared H100.", "checks of the proposed structures with the learned potential PET-MAD and D3(BJ), 3 runs (151 to 158 atoms): 46 to 533 s each on 8 vCPUs (AMD EPYC).", "r²SCAN+rVV10 relaxation in our DFT code, with the learned potential PET-MAD choosing the steps, 15 runs (112 to 151 atoms): 40 to 493 s each on 16 vCPUs (AMD EPYC, Intel Xeon).", "r²SCAN+rVV10 single point in our DFT code, with a search for lower electronic states, 21 runs (112 to 151 atoms): 43 to 441 s each on 16 vCPUs (AMD EPYC, Intel Xeon).", "r²SCAN+rVV10 relaxation of a molecule in our DFT code, with the learned potential PET-MAD choosing the steps (46 atoms): 52 s on 16 vCPUs (AMD EPYC).", "r²SCAN+rVV10 single point of a molecule in our DFT code, with a search for lower electronic states (46 atoms): 48 s on 16 vCPUs (AMD EPYC).", "search for the step's paths with the learned potential PET-MAD and D3(BJ) (151 atoms): 22,919 s on 16 vCPUs (AMD EPYC).", "searches for saddles and their ends with a learned potential, and not DFT, 3 runs (151 atoms): 58 to 466 s each on one shared H100.", "turning groups about their bonds, with no energies: 3 s on 4 vCPUs (AMD EPYC).", "r²SCAN+rVV10 relaxation of a molecule in our DFT code, with the learned potential PET-MAD choosing the steps, 2 runs (3 atoms): 18 to 55 s each on 8 vCPUs (AMD EPYC).", "r²SCAN+rVV10 single point of a molecule in our DFT code, with a search for lower electronic states, 2 runs (3 atoms): 31 to 55 s each on 8 vCPUs (AMD EPYC).", "r²SCAN+rVV10 search for saddles and their ends in our DFT code, with the learned potential PET-MAD choosing the steps (151 atoms): 13,755 s on 16 vCPUs (Intel Xeon).", "rev-vdW-DF2 single point of a molecule in our DFT code, with a search for lower electronic states (3 atoms): 19 s on 8 vCPUs (AMD EPYC).", "RPBE single point of a molecule in our DFT code, with a search for lower electronic states (3 atoms): 10 s on 8 vCPUs (AMD EPYC).", "HSE06-D3(BJ) single point of a molecule in our DFT code, with a search for lower electronic states (3 atoms): 12 s on 8 vCPUs (AMD EPYC).", "ωB97M-V single point of a molecule in our DFT code, with a search for lower electronic states (3 atoms): 31 s on 8 vCPUs (AMD EPYC).", "rev-vdW-DF2 single point in our DFT code, with a search for lower electronic states (148 atoms): 72 s on 16 vCPUs (Intel Xeon).", "RPBE single point in our DFT code, with a search for lower electronic states (148 atoms): 69 s on 16 vCPUs (AMD EPYC).", "HSE06-D3(BJ) single point in our DFT code, with a search for lower electronic states (148 atoms): 17 s on one H200.", "ωB97M-V single point in our DFT code, with a search for lower electronic states (148 atoms): 32 s on one H200.", "rev-vdW-DF2 single points on 5 structures in our DFT code, with a search for lower electronic states (151 atoms): 397 s on 16 vCPUs (AMD EPYC).", "RPBE single points on 5 structures in our DFT code, with a search for lower electronic states (151 atoms): 780 s on 16 vCPUs (Intel Xeon).", "HSE06-D3(BJ) single points on 5 structures in our DFT code, with a search for lower electronic states (151 atoms): 75 s on one H100.", "ωB97M-V single points on 5 structures in our DFT code, with a search for lower electronic states (151 atoms): 240 s on one H100.", "r²SCAN+rVV10 force constants by finite differences in our DFT code, 6 runs (148 to 151 atoms): 474 to 2,008 s each on 16 vCPUs (AMD EPYC, Intel Xeon).", "r²SCAN+rVV10 force constants by finite differences in our DFT code (3 atoms): 103 s on 8 vCPUs (AMD EPYC)."]}